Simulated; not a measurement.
{"material": "amorphous La₀.₉Lu₀.₁O₁.₅ on GaN", "family": "amorphous insulators on GaN and silicon carbide", "design": {"channel": "GaN", "host": "La", "guest": "Lu", "share": 0.1, "nitrogen": 0}, "what": "one cell of amorphous La₀.₉Lu₀.₁O₁.₅", "formula": "La34Lu4O57", "method": "Quenched from the melt with the learned potential PET-MAD, which also gave the vibrations, and relaxed with its cell in r²SCAN (our DFT code). The gap with vibrations is from one snapshot, so its difference from the gap at rest is noisy. A gap is at Γ. It passes over one filled level for every 20 anions, and up to as many empty ones that are spread over fewer than ten atoms. The optical permittivity is from r²SCAN in VASP.", "check_against_measurements": {"summary": "Barriers for holes were compared with 18 photoemission values from three groups, mostly of simple oxides on GaN. A change of insulator within one group's values was 0.63 eV off, against 1.03 eV for predicting no change, but among the metal oxides alone it was hardly better than predicting no change. Barriers for electrons failed the same check (1.6 eV off, no better than no change), and oxynitrides, the interface's own dipole and the other properties are unchecked.", "properties": {"barrier for holes": {"bar": "missed, with an error in a change of 0.63 eV, where 0.5 was allowed and predicting no change gives 1.03", "least_change_taken_as_resolved": "0.65 eV"}}, "failed": {"barrier for electrons": "an error in a change of 1.63 eV, against a bar of 0.50 and 1.60 for predicting no change"}}, "known_limit": "Against 12 measured cases on GaN and SiC, ten of this method's conduction edges were within about 0.8 eV, as often high as low. MgO's was about 3 eV too low, and that of an oxide of Al and Ti 1.5 eV too high. So a change in the barrier for electrons between insulators was no better than predicting none.", "caveats": ["By our own rule, a cell is partly crystallised if its cations' strongest Bragg peak is over half a perfect crystal's. Glassy ones have 0.15 to 0.4 of it, and some lie between.", "The hybrid's gaps of these glasses can miss those of real films by about 2 eV either way. Silica's is 9.9 eV against a measured 8.9 (Afanas'ev and Stesmans, 2000), and MgO's barriers on GaN are 2.3 eV for holes and 0.1 for electrons, against a measured 1.2 and 2.8 (Supardan and colleagues, 2019)."], "quench_ps": 13.8, "partly_crystallised": false, "density_g_cm3": 6.276, "optical_permittivity_zz": 4.093, "gap_ev": {"r2scan": 3.568, "hse06": 4.585, "dielectric_dependent_pbe0": 5.272, "dielectric_dependent_pbe0_with_vibrations": 5.123}, "cations": {"La": {"anions_around": 6.235, "median_bond_angstrom": 2.457}, "Lu": {"anions_around": 5.75, "median_bond_angstrom": 2.21}}, "largest_force_left_ev_angstrom": 0.043, "structure_from_learned_potential": {"lattice_angstrom": [[11.836, 0.0, 0.0], [0.0, 11.836, 0.0], [0.0, 0.0, 11.836]], "sites_fractional": [["O", 0.9054, 0.9354, 0.0874], ["La", 0.0667, 0.9708, 0.5027], ["Lu", 0.7191, 0.411, 0.9818], ["O", 0.7631, 0.7669, 0.3688], ["La", 0.6138, 0.3771, 0.6982], ["La", 0.9331, 0.6783, 0.4457], ["O", 0.2694, 0.9838, 0.5721], ["O", 0.5463, 0.3539, 0.3083], ["O", 0.7876, 0.7025, 0.594], ["O", 0.9991, 0.555, 0.6232], ["La", 0.0736, 0.387, 0.5162], ["O", 0.5684, 0.6585, 0.289], ["La", 0.408, 0.8517, 0.6569], ["O", 0.711, 0.2781, 0.8456], ["La", 0.1549, 0.1654, 0.9344], ["La", 0.628, 0.0822, 0.525], ["La", 0.3639, 0.9982, 0.3932], ["O", 0.8628, 0.0016, 0.8373], ["La", 0.2689, 0.6885, 0.4206], ["O", 0.3613, 0.1731, 0.2827], ["La", 0.8906, 0.1577, 0.0858], ["La", 0.7243, 0.9138, 0.9893], ["O", 0.1658, 0.5619, 0.8374], ["O", 0.8781, 0.4913, 0.9198], ["O", 0.4286, 0.0152, 0.7675], ["O", 0.013, 0.1918, 0.5636], ["O", 0.8128, 0.3357, 0.1223], ["O", 0.2902, 0.6383, 0.6126], ["Lu", 0.1972, 0.4765, 0.2373], ["O", 0.6015, 0.4954, 0.5372], ["La", 0.1546, 0.1744, 0.2431], ["O", 0.2177, 0.3262, 0.8395], ["O", 0.3143, 0.4561, 0.101], ["O", 0.8385, 0.0086, 0.5081], ["O", 0.424, 0.7976, 0.4628], ["O", 0.9487, 0.1153, 0.2826], ["O", 0.2653, 0.3367, 0.583], ["O", 0.4131, 0.5175, 0.8784], ["La", 0.547, 0.663, 0.9096], ["La", 0.1117, 0.8793, 0.1963], ["La", 0.1162, 0.6948, 0.6994], ["La", 0.7098, 0.3919, 0.4105], ["O", 0.6612, 0.5172, 0.823], ["O", 0.0998, 0.7785, 0.5248], ["O", 0.6615, 0.5645, 0.0738], ["La", 0.5751, 0.1763, 0.2085], ["O", 0.8141, 0.5471, 0.3164], ["La", 0.831, 0.6113, 0.7684], ["La", 0.2609, 0.6371, 0.9965], ["O", 0.1817, 0.3374, 0.3501], ["O", 0.169, 0.0096, 0.3487], ["O", 0.294, 0.8279, 0.2588], ["O", 0.6991, 0.1014, 0.0577], ["O", 0.5598, 0.3309, 0.055], ["O", 0.5206, 0.9198, 0.0122], ["La", 0.8543, 0.1791, 0.7469], ["La", 0.3771, 0.3231, 0.4147], ["O", 0.0712, 0.3039, 0.1143], ["O", 0.1259, 0.0466, 0.0882], ["O", 0.4368, 0.6789, 0.0776], ["La", 0.3154, 0.1525, 0.6789], ["O", 0.9547, 0.7756, 0.7807], ["O", 0.0916, 0.5488, 0.1026], ["O", 0.7071, 0.7703, 0.8392], ["Lu", 0.7253, 0.6642, 0.2137], ["La", 0.3084, 0.4731, 0.7229], ["La", 0.5665, 0.1283, 0.8728], ["O", 0.3421, 0.5235, 0.3311], ["Lu", 0.8804, 0.1797, 0.4364], ["O", 0.5524, 0.9958, 0.3133], ["O", 0.0849, 0.5594, 0.3619], ["O", 0.9791, 0.856, 0.344], ["La", 0.0528, 0.4269, 0.9414], ["O", 0.7428, 0.2671, 0.5758], ["La", 0.6136, 0.7032, 0.4845], ["O", 0.6773, 0.0749, 0.7201], ["La", 0.9429, 0.4391, 0.2181], ["O", 0.377, 0.768, 0.8362], ["O", 0.9683, 0.2261, 0.9057], ["O", 0.1666, 0.0089, 0.8236], ["O", 0.9183, 0.3522, 0.396], ["La", 0.4924, 0.5053, 0.1829], ["La", 0.4914, 0.8299, 0.1964], ["La", 0.7765, 0.8857, 0.6857], ["La", 0.3372, 0.9358, 0.9379], ["O", 0.4435, 0.1567, 0.5218], ["La", 0.0176, 0.9066, 0.9139], ["O", 0.1741, 0.8144, 0.0067], ["O", 0.7108, 0.1789, 0.3571], ["O", 0.696, 0.8287, 0.1567], ["O", 0.6003, 0.8799, 0.5928], ["La", 0.8096, 0.939, 0.294], ["O", 0.3617, 0.1397, 0.9644], ["La", 0.3898, 0.3359, 0.9641], ["O", 0.4615, 0.2766, 0.7691]]}, "structure_after_r2scan": {"lattice_angstrom": [[12.005, -0.1, 0.26], [-0.1, 11.933, 0.075], [0.26, 0.075, 11.706]], "sites_fractional": [["O", 0.9037, 0.9493, 0.0837], ["La", 0.0664, 0.9641, 0.5081], ["Lu", 0.7191, 0.4118, 0.9836], ["O", 0.7629, 0.7652, 0.366], ["La", 0.617, 0.3826, 0.7023], ["La", 0.9319, 0.6763, 0.4425], ["O", 0.2615, 0.9813, 0.5757], ["O", 0.5442, 0.3529, 0.3112], ["O", 0.7904, 0.7023, 0.5953], ["O", 0.997, 0.5496, 0.627], ["La", 0.0662, 0.3836, 0.5192], ["O", 0.5709, 0.6549, 0.291], ["La", 0.4043, 0.8499, 0.6581], ["O", 0.7101, 0.2812, 0.8451], ["La", 0.151, 0.1654, 0.9364], ["La", 0.6227, 0.0835, 0.5305], ["La", 0.3599, 0.0013, 0.3931], ["O", 0.8705, 0.9982, 0.8267], ["La", 0.2756, 0.6907, 0.4195], ["O", 0.3563, 0.1749, 0.2825], ["La", 0.8863, 0.1668, 0.0886], ["La", 0.7259, 0.9245, 0.9869], ["O", 0.1714, 0.5592, 0.8349], ["O", 0.8808, 0.4909, 0.9197], ["O", 0.4289, 0.0135, 0.7646], ["O", 0.9944, 0.1987, 0.5733], ["O", 0.8094, 0.3415, 0.1277], ["O", 0.2945, 0.6432, 0.6128], ["Lu", 0.1985, 0.4777, 0.2411], ["O", 0.6069, 0.4981, 0.5372], ["La", 0.1518, 0.1725, 0.2432], ["O", 0.2209, 0.3268, 0.8455], ["O", 0.3177, 0.4583, 0.1008], ["O", 0.8328, 0.0078, 0.5085], ["O", 0.4273, 0.8012, 0.4572], ["O", 0.9505, 0.1166, 0.2831], ["O", 0.2572, 0.3341, 0.5841], ["O", 0.4197, 0.5166, 0.8663], ["La", 0.5511, 0.6649, 0.9095], ["La", 0.1213, 0.8772, 0.198], ["La", 0.115, 0.6873, 0.6953], ["La", 0.7065, 0.3905, 0.4049], ["O", 0.6669, 0.5209, 0.8275], ["O", 0.1034, 0.7755, 0.5178], ["O", 0.6602, 0.5645, 0.0731], ["La", 0.5751, 0.177, 0.21], ["O", 0.8168, 0.5496, 0.3118], ["La", 0.8345, 0.6162, 0.7736], ["La", 0.266, 0.6375, 0.9908], ["O", 0.1758, 0.3358, 0.3489], ["O", 0.1665, 0.0092, 0.3525], ["O", 0.2977, 0.8318, 0.257], ["O", 0.7001, 0.108, 0.0568], ["O", 0.5553, 0.3318, 0.0538], ["O", 0.5201, 0.9337, 0.0142], ["La", 0.8529, 0.1783, 0.7461], ["La", 0.3702, 0.319, 0.4133], ["O", 0.0668, 0.2925, 0.1081], ["O", 0.1511, 0.0397, 0.0909], ["O", 0.4382, 0.6793, 0.0792], ["La", 0.3162, 0.1477, 0.6861], ["O", 0.9631, 0.7763, 0.781], ["O", 0.0955, 0.5406, 0.1006], ["O", 0.7121, 0.7733, 0.847], ["Lu", 0.726, 0.6634, 0.2095], ["La", 0.3109, 0.4713, 0.7174], ["La", 0.5617, 0.1285, 0.8749], ["O", 0.339, 0.522, 0.3343], ["Lu", 0.875, 0.1792, 0.4381], ["O", 0.5449, 0.999, 0.3081], ["O", 0.0825, 0.5596, 0.3605], ["O", 0.9783, 0.8527, 0.3418], ["La", 0.052, 0.426, 0.9385], ["O", 0.7321, 0.2644, 0.5729], ["La", 0.6157, 0.7014, 0.4866], ["O", 0.6777, 0.0676, 0.7274], ["La", 0.9461, 0.44, 0.2185], ["O", 0.3796, 0.7696, 0.843], ["O", 0.967, 0.226, 0.9016], ["O", 0.1721, 0.0102, 0.8266], ["O", 0.9145, 0.3529, 0.3979], ["La", 0.4911, 0.5055, 0.1838], ["La", 0.4969, 0.8295, 0.2005], ["La", 0.7739, 0.8862, 0.6824], ["La", 0.3349, 0.9388, 0.9459], ["O", 0.4399, 0.1524, 0.5192], ["La", 0.0192, 0.9065, 0.9115], ["O", 0.1707, 0.8089, 0.0065], ["O", 0.711, 0.176, 0.3557], ["O", 0.6983, 0.8279, 0.1521], ["O", 0.5976, 0.873, 0.5986], ["La", 0.816, 0.9373, 0.2919], ["O", 0.3563, 0.1426, 0.9551], ["La", 0.3897, 0.3376, 0.9624], ["O", 0.4642, 0.2746, 0.7641]]}, "run_times": ["r²SCAN and HSE06 on the channel's crystal in our DFT code (4 atoms): 11 s on 16 vCPUs (Intel Xeon).", "melt, quench and vibrations of the glass with PET-MAD, 6 runs (95 atoms): 823 to 1,118 s each on 4 vCPUs (AMD EPYC, Intel Xeon).", "r²SCAN relaxation of the glass in our DFT code, 6 runs (95 atoms): 360 to 1,036 s each on 16 vCPUs (Intel Xeon).", "levels of the glass in our DFT code, once with HSE06 and twice with dielectric-dependent PBE0, 6 runs (95 atoms): 427 to 945 s each on 16 vCPUs (Intel Xeon).", "melt and quench of the insulator on the channel with PET-MAD, 10 runs (277 atoms): 819 to 1,405 s each on 16 vCPUs (AMD EPYC, Intel Xeon).", "r²SCAN relaxation of the stack in our DFT code, 10 runs (367 atoms): 796 to 1,752 s each on 16 vCPUs (Intel Xeon)."]}